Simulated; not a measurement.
{"series": "Capture at the levels of Na_Ga in zinc-blende GaAs", "what_changes": "the charge", "about": "These values are gathered from the members' own records, and the series may have further members that aren't given here. A pair of members is compared in the methods that have both. The methods disagree on it if two put it in opposite orders, each by more than any stated margin, and it's otherwise too close to tell if one is within that margin. Signs are counted likewise. A percentage is null where the mean size is within the margin. Agreement between methods doesn't show that they're right.", "quantities": [{"quantity": "the level above the valence band, in eV", "methods_and_checks": ["DFT, in supercells of 120 to 224 sites, with the screened hybrid HSE06, r²SCAN with 1/ε∞ of exact exchange (DD-r²SCAN), the middle-range hybrid HISS and plain r²SCAN. Each has its own band edges and its own curves, along the line between the two charges' minima. A small v is a vacancy. HSE06's levels passed their lab check, missing 55 measured ones, mostly in Si, Ge and GaN, by 0.13 eV on average (10% of the gap), while HISS's and r²SCAN's failed it. HSE06's differences within a host missed by 0.14 eV, nearly their own mean size, its only three in oxides were about 0.4 eV too shallow, and no gate oxide or silicon nitride was checked."], "members": [{"member": "(0/-1)", "note": "Its own record has further notes.", "HISS": 0.32, "r²SCAN": 0.11}, {"member": "(-1/-2)", "note": "Its own record has further notes.", "HSE06": 0.52, "DD-r²SCAN": 0.52, "HISS": 0.64, "r²SCAN": 0.37}]}, {"quantity": "the mean of the two charges' relaxation energies, in eV", "methods_and_checks": ["DFT, in supercells of 120 to 224 sites, with the screened hybrid HSE06, r²SCAN with 1/ε∞ of exact exchange (DD-r²SCAN), the middle-range hybrid HISS and plain r²SCAN. Each has its own band edges and its own curves, along the line between the two charges' minima. A small v is a vacancy. These missed their lab check: 20 in HSE06, mostly in GaN, were too large by 0.17 eV on average (53% of their mean), as an offset and not a factor, though changes within a host were good to 28%."], "members": [{"member": "(0/-1)", "note": "Its own record has further notes. HSE06's, HISS's and r²SCAN's rest on an extended curve. In HSE06, HISS and r²SCAN Na_Ga(-1) changes its electronic state on the way to the conduction band, probably as its remaining hole hops to the carrier's atom."}, {"member": "(-1/-2)", "note": "Its own record has further notes. HSE06's, DD-r²SCAN's, HISS's and r²SCAN's rest on an extended curve."}]}, {"quantity": "the classical barrier to capturing a hole, in eV, where the level is in the gap and the curves give one under 2.5", "methods_and_checks": ["DFT, in supercells of 120 to 224 sites, with the screened hybrid HSE06, r²SCAN with 1/ε∞ of exact exchange (DD-r²SCAN), the middle-range hybrid HISS and plain r²SCAN. Each has its own band edges and its own curves, along the line between the two charges' minima. A small v is a vacancy. These missed their lab check: half of 16 in HSE06 were 0.12 to 2.3 eV where the measured activation energy is under 0.09, so a high one doesn't show that the real capture is slow."], "members": [{"member": "(0/-1)", "note": "Its own record has further notes. HSE06's, HISS's and r²SCAN's rest on an extended curve.", "HSE06": 0.0, "HISS": 0.0, "r²SCAN": 0.02}, {"member": "(-1/-2)", "note": "Its own record has further notes. HSE06's, DD-r²SCAN's, HISS's and r²SCAN's rest on an extended curve."}]}]}